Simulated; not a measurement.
{"formula": "CaZrS3", "space_group": "Pnma", "property": "point defect", "of": {"defect": "Nb on Zr's site"}, "method": {"name": "r²SCAN supercell at one k-point, searched from several starting structures in PBEsol, corrected for its size, and set against HSE06's band edges", "program": "VASP 6.6.1, with our DFT code for the band edges and the permittivity, and pydefect 0.10.1 for the correction"}, "notes": ["Charges from +1 to −3 were calculated, in a supercell of 60 atoms whose images lie 9.6 Å apart. There, at one mean-value k-point, away from Γ, VASP relaxed 20 defect structures with PBEsol, and then, with r²SCAN, the best at each charge that the defect held. A relaxation stops, often at its first step in the second functional, once it is predicted to gain under 4 meV more in the first or 8 meV in the second, and that gain is counted. One that runs out of steps may have up to 50 meV left. The size correction (after Kumagai and Oba) uses a static permittivity of 45 to 46 by axis.", "The remaining notes are on the crystal's structure and ground state.", "The gap in r²SCAN is typically 20 to 30% too narrow, by our tests."], "caution": "Some of these results are doubtful; see the notes after them.", "values": {"host_band_gap_eV": 2.03, "stable_charges": [1, 0, -1, -2], "further_charges_may_be_stable": true, "transition_levels": [{"charges": "+1/0", "above_valence_band_eV": 1.44, "below_conduction_band_eV": 0.59, "kind": "electron localised at the defect"}, {"charges": "0/-1", "above_valence_band_eV": null, "below_conduction_band_eV": null}, {"charges": "-1/-2", "above_valence_band_eV": 2.02, "below_conduction_band_eV": 0.01}], "formation_energy_with_fermi_level_at_valence_band_top_eV": {"+1": -0.44, "0": 1.0, "-1": 2.74, "-2": 4.76}, "formation_energy_with_fermi_level_in_mid_gap_eV": 0.57, "growth_for_these_energies": {"favours_the_defect": "most", "chemical_potentials_from_elements_at_0_K_eV": {"Nb": -3.14, "Zr": -4.79}, "in_equilibrium_with": ["the phases into which the crystal would decompose, in its place", "solid ZrS₂ from the Materials Project", "solid Ca₆ZrS₈ from our own calculations", "solid ZrS₃ from the Materials Project", "solid CaNb₃S₆ (structure by analogy)"]}, "unpaired_electrons": {"+1": 0, "0": 1, "-1": 2, "-2": 3}, "capture_of_a_carrier": {"charge_before": 0, "captures": "hole", "zero_phonon_line_eV": 1.44, "relaxation_energy_eV": 0.3, "mean_phonon_energy_meV": 40, "huang_rhys_factor": 7.5, "classical_barrier_to_nonradiative_capture_eV": 1.09, "emission_peak_if_radiative_eV": 1.14, "emission_width_at_300_K_eV": 0.32}}, "structure": {"cell": {"a": 7.056, "b": 9.623, "c": 6.556}, "sites": [["Ca", "4c", 0.0921, 0.25, 0.4671], ["Zr", "4a", 0, 0, 0], ["S", "4c", 0.4648, 0.25, 0.6253], ["S", "8d", 0.1904, 0.5635, 0.683]], "relaxed_in": "r²SCAN", "starting_structure": "a calculated one from the Materials Project"}, "ground_state": {"method": "r²SCAN", "program": "our DFT code", "energy_above_hull_meV_per_atom": 29, "magnetic_order": "none"}, "notes_on_the_results": {"notes": ["Aligned by the mean electrostatic potential, HSE06's valence-band top lies 0.33 eV below r²SCAN's, and its conduction-band bottom 0.15 eV above r²SCAN's, whose gap is 1.55 eV with the supercell's settings. Unless it is said below, a deep level stays put while those edges move, so its depth changes by that edge's shift.", "At the level (+1/0) the electron is localised on a single Nb (one with 6 S neighbours). Its energy is taken from the orbital that it fills, in the distorted cell with that orbital empty, since r²SCAN would spread it out, and moves with the conduction-band bottom from r²SCAN to HSE06. The level (0/−1) isn't settled, since if the localised electron comes out too deep, it comes out too near the conduction band. The crossing (+1/−1) doesn't depend on that, and lies 1.59 eV above the valence-band top.", "At a charge of +1, it has 6 S at 2.45 to 2.50 Å, where Zr had 6 S at 2.56 Å. At a charge of −1, with two unpaired electrons and 78% of the atoms' spin on one Nb, it has 6 S at 2.53 to 2.56 Å, where Zr had 6 S at 2.56 Å. At a charge of −2, with three unpaired electrons and 69% of the atoms' spin on one Nb, it has 6 S at 2.55 Å, where Zr had 6 S at 2.56 Å. At a charge of 0 the defect has the localised electron. 74% of its orbital is on one Nb. The Nb's 6 bonds to S, of 2.45 to 2.50 Å, lengthen by between 0.00 and 0.06 Å.", "These energies put the crystal 29 meV per atom above its competing phases of other formulas, which is within the functional's error, so it is taken as level with them, which narrows the chemical potentials' range or fixes them.", "At a charge of 0 the defect can capture a hole from the valence-band top, which frees 1.44 eV. The atoms then move, by 1.3 amu^½ Å in mass-weighted distance, and give 0.30 eV to phonons, so the emission peaks at 1.14 eV. Of that relaxation, 0.16 eV is the correction for the cell's size, mostly for the ions' polarisation beyond it. The motion and its forces are only those within the cell. By the forces that set off that motion, the phonons' mean energy is 40 meV, and so the Huang–Rhys factor is 7.5. That makes the band 0.26 eV wide at half its height in the cold, and 0.32 eV at 300 K. The two states' parabolas cross 1.1 eV up, which is the classical barrier to capture without light. Any error in HSE06's gap passes into these energies. Stiff modes rule the phonons' mean energy, so the Huang–Rhys factor is a lower bound. In our tests in GaN, this method's emission peaks were 0.15 to 0.9 eV too low.", "Where Nb has a partly filled d or f shell, its levels are less sure, since r²SCAN misplaces such a shell. At a charge of −3 a state with two unpaired electrons lay lowest in PBEsol, but had some of its charge in a band. So the one that was kept, with no unpaired electrons, may be an excited state, and that charge more stable than it seems. That near the conduction-band bottom, and at so high a charge, (−1/−2) may not lie in the gap at all, given the error of the correction for the cell's size.", "These numbers aren't settled, and are only for information. Counted from the valence-band top, the runs put the level (0/−1) at 1.75 eV.", "With the Fermi level at the valence-band top, the formation energy is 7.88 eV at a charge of −3. By these runs that charge is never stable, and in a larger cell the defect may not keep it.", "With the Fermi level less than 0.44 eV above the valence-band top its energy is below zero, so it would form until it had pushed the Fermi level back.", "The level (−1/−2) lies inside r²SCAN's own conduction band, and would leave the gap if it moved with that edge to HSE06's. The charge 0 is stable by only 0.15 eV, which is within this method's error, so it may not be stable at all. Each charge's spin was chosen at a k-point that splits degenerate levels, and in PBEsol unless another came close there, so a higher one may be the true one. Only the nearest neighbours are listed, so longer bonds may be left out."], "on_the_method": {"known_error": "Twenty donors' levels were 0.15 eV from measured ones on average, but the seven deeper than 0.1 eV were 0.4 off and the worst 1.4; formation energies were 0.5 eV off for Schottky and Frenkel pairs, nearly all in halides, and a like calculation of neutral oxygen vacancies was 0.8 eV off."}}, "run_times": {"this_property": ["Our DFT code, r²SCAN single point (20 atoms, 24 k-points): 12 s on 4 vCPUs (AMD EPYC).", "Our DFT code, HSE06 single point with band energies (20 atoms, 24 k-points, bands at 5 k-points): 3.0 min on 16 vCPUs (AMD EPYC).", "Our DFT code, r²SCAN single point with band energies (20 atoms, 54 k-points, bands at 4 k-points): 20 s on 4 vCPUs (AMD EPYC).", "Our DFT code, r²SCAN DFPT Γ-point phonons, permittivity and Born charges with their ground state (20 atoms, 36 k-points, 210-point k-mesh for the density and further k-points of its own for the field's response): 2.6 min on 16 vCPUs (AMD EPYC).", "pydefect, finite-size charge corrections, 29 runs: 2 to 3 s each on 4 vCPUs, summing to 62 s.", "Its runs, timed or not, include those on the perfect crystal, and any on an element, but not those behind its hull of competing phases."]}}